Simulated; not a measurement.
{"formula": "AgCd2GaSe4", "space_group": "I-42m", "property": "point defect", "of": {"defect": "Cd on Ag's site"}, "method": {"name": "HSE06 supercell at one k-point, with the atoms held where r²SCAN+rVV10 left them after a search in PBEsol, and corrected for its size", "program": "VASP 6.6.1, with our DFT code for the band gap and the permittivities, and pydefect 0.10.1 for the correction", "known_error": "This sort of defect wasn't checked systematically, but donors' levels deeper than 0.1 eV were 0.3 eV from measured ones on average, and anion vacancies' 0.5 eV."}, "notes": ["Charges from +1 to −1 were calculated, in a supercell of 48 atoms whose images lie 11.2 Å apart. There, at one mean-value k-point, away from Γ, VASP relaxed ten defect structures with PBEsol, and then, with r²SCAN+rVV10, the best at each charge that the defect held. A relaxation stops, often at its first step in the second functional, once it is predicted to gain under 4 meV more in the first or 8 meV in the second, and that gain is counted. One that runs out of steps may have up to 50 meV left. The size correction (after Kumagai and Oba) uses a static permittivity of 10.1 to 10.2 by axis.", "Only the nearest neighbours are listed, so longer bonds may be left out.", "A shallow level's depth isn't the hybrid's own, since the model takes its mass and permittivity from the study in r²SCAN.", "The remaining notes are on the crystal's structure and ground state.", "r²SCAN+rVV10 puts Cu's and Ag's filled d levels too high, so such a compound's gap is typically 0.6 to 1.1 eV too narrow, and can close."], "caution": "Some of these results are doubtful; see the notes after them.", "structure": {"cell": {"a": 6.053, "c": 11.533}, "sites": [["Ag", "2a", 0, 0, 0], ["Cd", "4d", 0, 0.5, 0.25], ["Ga", "2b", 0, 0, 0.5], ["Se", "8i", 0.2334, 0.2334, 0.383]], "relaxed_in": "r²SCAN+rVV10", "starting_structure": "a calculated one from the Alexandria database"}, "values": {"host_band_gap_eV": 1.44, "stable_charges": [1, 0], "further_charges_may_be_stable": true, "transition_levels": [{"charges": "+1/0", "above_valence_band_eV": 1.43, "below_conduction_band_eV": 0.01, "kind": "shallow donor"}]}, "ground_state": {"method": "r²SCAN+rVV10", "program": "our DFT code", "energy_above_hull_meV_per_atom": 2, "magnetic_order": "none"}, "notes_on_the_results": {"notes": ["VASP then ran HSE06 on two of the defect's structures and on the perfect cell, with the atoms held. Those are the states that were stable in r²SCAN or might become so, and the hybrid hasn't tested any other charge. The valence-band top is the perfect cell's highest level, moved by r²SCAN's step from its k-point to the true top, and the gap of 1.4 eV is HSE06's by our DFT code.", "As the Fermi level rises through the gap, the defect's charge goes from +1 to 0. (+1/0) is shallow: no deeper state of its electron was found, and a hydrogen-like model with a calculated band mass of 0.11 free-electron masses binds it by roughly 0.015 eV. No negative state was found to be stable in the gap.", "Counting from the valence-band top, the study from r²SCAN+rVV10's energies, in the same gap, has (+1/0) shallow, about 0.015 eV from the conduction-band bottom by a hydrogen-like model.", "At a charge of +1, it has 4 Se at 2.69 Å, where Ag had 4 Se at 2.65 Å.", "In HSE06 some of the charge is in a band at a charge of 0, so that state is left out.", "At a charge of −1 the extra electrons spread widely from each of the search's usual starting structures that settled in PBEsol, whose conduction band lies too low. So four distorted starting structures were relaxed again at a k-point where that band lies 0.64 eV higher. The lowest structure that kept those electrons localised gave no such state back at the usual k-point, with its atoms held. A DX centre isn't ruled out.", "These further numbers aren't settled. A state at a charge of 0 isn't counted, since some of the charge is in a band. If it is counted, then by HSE06's own states, at +1 and 0, (+1/0) lies 0.74 eV inside the conduction band. The energy of so spread an electron depends on the cell. At its one k-point, the perfect crystal's lowest empty level lies 1.11 eV above the conduction-band bottom, and the electron gains up to 0.10 eV by exchange with itself."]}, "run_times": {"this_property": ["Our DFT code, r²SCAN single point, 2 runs (8 atoms): 9 s (75 k-points) and 14 s (200 k-points) on 4 vCPUs (AMD EPYC).", "Our DFT code, r²SCAN single point with band energies, 3 runs (8 atoms, 5×5×5 k-mesh): from 10 s (bands at 3 k-points) to 25 s (bands at 70 k-points) on 4 vCPUs (AMD EPYC), summing to 47 s.", "Our DFT code, HSE06 single point with band energies (8 atoms, 75 k-points, bands at 1 k-point): 47 s on 16 vCPUs (AMD EPYC).", "Our DFT code, r²SCAN DFPT Γ-point phonons, permittivity and Born charges with their ground state (8 atoms, 5×5×5 k-mesh, further k-points of its own for the field's response): 67 s on 16 vCPUs (AMD EPYC).", "pydefect, finite-size charge corrections, 11 runs: 2 to 3 s each on 4 vCPUs (AMD EPYC), summing to 24 s.", "Its runs, timed or not, include those on the perfect crystal, and the semilocal search for the defect's structures."]}}